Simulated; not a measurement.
{"formula": "Cu2InF6", "space_group": "Pnnm", "property": "band gap and magnetic moments under pressure", "method": {"name": "r²SCAN, from cells of slightly less and more volume with the shape and atoms relaxed, at 0 K", "program": "dft", "known_error": "In our tests of r²SCAN on nine mostly stiff crystals without moments, the gap's dE/d ln V was on average 1.0 eV from the measured one and its dE/dP 7 meV per GPa, though a soft crystal's error per GPa can be many times that, and those tests say nothing of a magnet's slopes."}, "notes": ["The remaining notes are on the crystal's structure and ground state.", "r²SCAN can choose the wrong magnetic order, or give one to a crystal that really has none."], "caution": "Some of these results are doubtful; see the notes after them.", "values": {"gap_slope_with_pressure_meV_per_GPa": -0.9, "gap_slope_with_log_volume_eV": 0.03, "least_direct_gap_slope_with_log_volume_eV": 0.29, "log_moment_slope_with_log_volume": 0.05, "hydrostatic_bulk_modulus_GPa": 29.1}, "structure": {"cell": {"a": 4.778, "b": 5.805, "c": 8.884}, "sites": [["Cu", "4e", 0, 0, 0.1822], ["In", "2c", 0, 0.5, 0], ["F", "4g", 0.1777, 0.1662, 0], ["F", "8h", 0.2485, 0.1422, 0.3334]], "relaxed_in": "r²SCAN", "starting_structure": "a calculated one from the Alexandria database"}, "ground_state": {"method": "r²SCAN", "program": "dft", "energy_above_hull_meV_per_atom": 88, "band_gap_eV": 0.1, "magnetic_order": "ferromagnetic"}, "notes_on_the_results": {"notes": ["With 1% less and more volume (steps of 0.01 in ln V), and the shape and atoms relaxed, in the same magnetic order, the pressure changes by +0.30 and −0.28 GPa, which is a bulk modulus of 29.1 GPa. Each 1% of volume changes a by 0.85%, b by 0.29% and c by −0.14%.", "The r²SCAN gap changes by 0 meV when squeezed and by 0 meV when stretched, so dE/d ln V is 0.03 eV and dE/dP is −0.9 meV per GPa.", "The least direct gap changes by −3 meV when squeezed and by +3 meV when stretched, so its dE/d ln V is 0.29 eV and its dE/dP is −9.9 meV per GPa.", "The integral of the spin density's size, which is 0.12 μB per atom, changes by −0.05% when squeezed and by +0.05% when stretched, so d ln m/d ln V is 0.05. The net moment doesn't change.", "A slope of under 1 eV in the volume is within the method's error, so even its sign is unsure.", "The remaining notes are on the crystal's structure and ground state.", "Without a U, the gap in r²SCAN of a compound with moments on an open d shell can be several times too narrow."]}, "run_times": {"this_property": ["r²SCAN relaxation in a fixed cell, 6 runs (18 atoms, 180 k-points, spin-polarised): from 13 s (1 step) to 36 s (4 steps) on 16 vCPUs, summing to 2.7 min.", "r²SCAN single point with band energies, 3 runs (18 atoms, 180 k-points, spin-polarised): from 25 s (bands at 119 k-points) to 28 s (bands at 122 k-points) on 16 vCPUs (AMD EPYC), summing to 80 s.", "Together these used 64 vCPU-minutes."]}}